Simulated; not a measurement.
{"formula": "Na2Ag2NpS4", "space_group": "C2/m", "property": "Bader charges", "method": {"name": "r²SCAN, with Bader's analysis of the density", "program": "our DFT code", "known_error": "In our tests on over 100 crystals, our DFT code's and VASP's mean charges of an element differed by 0.01 e in the median, and by about 0.3 e at most, in perchlorates, where our DFT code's match a calculation with all the electrons."}, "notes": ["Sites are numbered by element in the order of the structure's list, and are given only where an element's atoms differ by 0.05 e or more.", "A Bader charge is not an oxidation state: in a salt it's usually smaller, and in an alloy it also counts how the atoms share the space.", "Our own script averages the atoms' charges, and gives any maximum of the density on a bond between two like atoms of a non-metal or metalloid to those atoms.", "The values leave out spin–orbit coupling.", "The remaining notes are on the crystal's structure and ground state.", "A partly filled 5f shell has several states in r²SCAN, and a calculation can end in one that is up to 0.1 eV per atom above the lowest, with another gap and another ranking of the magnetic orders.", "The ground state's moments on neptunium are the spins alone, without the orbital moments that spin–orbit coupling brings. The real moments on neptunium, and their order, may be quite different, or they may vanish.", "r²SCAN puts the filled 5f levels of neptunium too high and the empty ones too low, so the real gap may be much wider than r²SCAN's.", "r²SCAN can choose the wrong magnetic order, or give one to a crystal that really has none."], "values": {"mean_charges_e": {"Na": 0.87, "Ag": 0.31, "Np": 2.0, "S": -1.09}, "charges_of_unlike_sites_e": {"S1": -1.06, "S2": -1.12}, "mean_basin_volumes_Å3": {"Na": 10.2, "Ag": 20.3, "Np": 18.9, "S": 30.1}}, "structure": {"cell": {"a": 14.999, "b": 4.021, "c": 7.585, "beta": 118.79}, "sites": [["Na", "4i", 0.1529, 0, 0.5466], ["Ag", "4i", 0.3257, 0, 0.0463], ["Np", "2a", 0, 0, 0], ["S", "4i", 0.2068, 0, 0.2083], ["S", "4i", 0.4863, 0, 0.7415]], "relaxed_in": "r²SCAN", "starting_structure": "a calculated one from the Alexandria database"}, "ground_state": {"method": "r²SCAN", "program": "our DFT code", "energy_above_hull_meV_per_atom": 41, "magnetic_order": "antiferromagnetic"}, "run_times": {"this_property": ["Our DFT code, r²SCAN single point with Bader charges (18 atoms, 5×5×5 k-mesh, spin-polarised): 6.0 min on 16 vCPUs (Intel Xeon)."]}}